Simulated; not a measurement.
{"formula": "ErCuS2", "space_group": "Pnma", "property": "electric field gradients and quadrupole couplings", "method": {"name": "r²SCAN", "program": "our DFT code", "known_error": "In our tests on 74 crystals, 83 quadrupole couplings of various elements lay typically 10% from the measured ones, and within 25% four times in five, though small ones can be far off."}, "notes": ["The gradients are for atoms at rest. Vzz is the tensor's principal value of largest size. A coupling is the size of eQVzz/h, for the isotope's tabulated quadrupole moment Q (Stone, IAEA, INDC(NDS)-0833, 2021). A site's number counts its element's sites in the structure's order.", "Any hyperfine field from the 4f moments of Er is left out.", "The remaining notes are on the crystal's structure and ground state.", "Er is calculated as trivalent, with its 4f electrons held in the core, so their moment and levels are left out. Its PAW file is pslibrary's, regenerated with an added f projector that was set by agreement with VASP.", "r²SCAN puts Cu's and Ag's filled d levels too high, so such a compound's gap is typically 0.6 to 1.1 eV too narrow, and can close."], "structure": {"cell": {"a": 13.279, "b": 3.911, "c": 6.214}, "sites": [["Er", "4c", 0.1341, 0.25, 0.0003], ["Cu", "4c", 0.4556, 0.25, 0.1216], ["S", "4c", 0.2956, 0.25, 0.2594], ["S", "4c", 0.4604, 0.25, 0.744]], "relaxed_in": "r²SCAN", "starting_structure": "a calculated one from the Materials Project"}, "values": {"sites": {"Er": {"Vzz_1e21_V_per_m2": null}, "Cu": {"Vzz_1e21_V_per_m2": -3.09, "asymmetry": 0.08, "Vzz_axis": "towards a neighbouring S", "isotope": "63Cu", "quadrupole_coupling_size_MHz": 16.4, "highest_NQR_line_MHz": 8.22}, "S1": {"Vzz_1e21_V_per_m2": 4.54, "asymmetry": 0.24, "isotope": "33S", "quadrupole_coupling_size_MHz": 7.61, "highest_NQR_line_MHz": 3.84}, "S2": {"Vzz_1e21_V_per_m2": -5.04, "asymmetry": 0.1, "isotope": "33S", "quadrupole_coupling_size_MHz": 8.46, "highest_NQR_line_MHz": 4.24}}}, "ground_state": {"method": "r²SCAN", "program": "our DFT code", "energy_above_hull_meV_per_atom": 0, "magnetic_order_without_4f_moments": "none"}, "notes_on_the_results": {"notes": ["In 10²¹ V/m², Vzz comes out as −2.16 (asymmetry 0.63) at Er. That isn't given as a value, since the 4f electrons are frozen as a round shell, which leaves out their own gradient.", "Among the atoms of Cu, Vzz lies along 2 different directions.", "By Löwdin's projections, Cu's d orbitals hold 9.80 electrons, and dxy + dx²−y² − (dxz + dyz)/2 − dz² is −0.01, with z along the axis of Vzz. These counts move charge from anions to cations, so they compare only between sites with like neighbours, and to about 0.03 electron. A positive imbalance makes Vzz more positive, but uneven p orbitals, which aren't counted, often outweigh it.", "The remaining notes are on the crystal's structure and ground state.", "The crystal's relaxation began in space group P2_12_12_1 with 16 atoms in the primitive cell, and ended within 0.03 Å of the higher symmetry of space group Pnma."]}, "run_times": {"this_property": ["Our DFT code, r²SCAN single point with electric field gradients (16 atoms, 112 k-points): 34 s on 4 vCPUs (AMD EPYC).", "Our DFT code, r²SCAN single point (16 atoms, 112 k-points): 45 s on 4 vCPUs (AMD EPYC).", "Together these used 5.3 vCPU-minutes."]}}